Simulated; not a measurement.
{"formula": "Pd2PbBi", "space_group": "Cm", "property": "Bader charges", "method": {"name": "r²SCAN, with Bader's analysis of the density", "program": "our DFT code", "known_error": "In our tests on over 100 crystals, our DFT code's and VASP's mean charges of an element differed by 0.01 e in the median, and by about 0.3 e at most, in perchlorates, where our DFT code's match a calculation with all the electrons."}, "notes": ["A Bader charge is not an oxidation state: in a salt it's usually smaller, and in an alloy it also counts how the atoms share the space.", "Our own script averages the atoms' charges, and gives any maximum of the density on a bond between two like atoms of a non-metal or metalloid to those atoms.", "Electrons between the atoms, as in an electride, count as an atom's unless the density has a maximum there.", "The values leave out spin–orbit coupling."], "caution": "The crystal's structure or ground state is in some doubt; see the notes after the results.", "values": {"mean_charges_e": {"Pd": -0.42, "Pb": 0.45, "Bi": 0.39}, "mean_basin_volumes_Å3": {"Pd": 19.0, "Pb": 22.6, "Bi": 24.0}}, "structure": {"cell": {"a": 7.271, "b": 8.727, "c": 5.625, "beta": 108.38}, "sites": [["Pd", "2a", 0, 0, 0], ["Pd", "2a", 0.4081, 0, 0.9884], ["Pd", "4b", 0.0466, 0.2566, 0.3382], ["Pb", "2a", 0.3189, 0, 0.4573], ["Pb", "2a", 0.8335, 0, 0.455], ["Bi", "4b", 0.1814, 0.2751, 0.8926]], "relaxed_in": "r²SCAN", "starting_structure": "a calculated one from the Materials Project"}, "ground_state": {"method": "r²SCAN", "program": "our DFT code", "energy_above_hull_meV_per_atom": 15, "magnetic_order": "none"}, "notes_on_the_results": {"notes": ["The remaining notes are on the crystal's structure and ground state.", "The crystal lies 15 meV per atom above another structure of this formula, one built by analogy with a form of Pd₂SnBi, in space group Pmmn."]}, "run_times": {"this_property": ["Our DFT code, r²SCAN single point with Bader charges (8 atoms, 576 k-points): 23 s on 16 vCPUs (AMD EPYC)."]}}